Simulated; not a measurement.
{"formula": "AgPdTe4", "space_group": "P2/m", "property": "optical response and colour of a metal", "method": {"name": "r²SCAN+rVV10", "program": "dft", "known_error": "In our tests on 21 metals, its reflectance near 633 nm missed the measured one by 4 percentage points in the median, but by 19 to 28 in copper, TiN and AuAl₂, and in an earlier test by 38 in VN."}, "notes": ["The spectrum is that of independent particles, without local fields or spin–orbit coupling. The free electrons' damping isn't calculated, but taken as 0.1 eV. The transitions between bands are smeared by 0.1 eV, and their lifetimes, which would smooth peaks and dips, are left out.", "A reflectance is a flat surface's at normal incidence, and the colour is that of its mirror reflection in daylight. They and ε are means over polarisations. The film is free-standing and has that mean ε, and the sunlight is AM1.5G. The sphere is far smaller than the wavelength, and a value for a range is a mean over photon energy.", "The lowest plasmon is taken as the first energy at which ε₁ rises through zero with an ε₂ under 2, or under 5 if that zero is sharp. The strongest peak of energy loss can lie far higher. Over 8 eV ε₁ often grazes zero, so the plasmon can be many eV wide, and another zero could have counted. Its energy hasn't been tested against measurement."], "values": {"unscreened_plasma_energy_of_free_electrons_eV": 5.51, "least_unscreened_plasma_energy_over_polarisations_eV": 3.59, "polarisation_of_plasmon_and_onset": "in the direction in which the crystal conducts best", "lowest_plasmon_eV": 16.57, "interband_onset_eV": null, "reflectance_percent": {"450 nm": 73, "550 nm": 73, "633 nm": 74, "650 nm": 74}, "permittivity_at_633_nm": {"ε1": -19, "ε2": 21}, "interband_ε2": {"0.5 eV": 84, "0.75 eV": 80, "1 eV": 55, "1.25 eV": 38, "1.5 eV": 30, "2 eV": 19, "3 eV": 6.2, "5 eV": 4.0}, "plasmonic_quality_−ε1/ε2_at_633_nm": 0.91, "colour_CIELAB": {"L*": 89, "a*": 0, "b*": 1, "C*": 1}, "sunlight_absorbed_by_an_opaque_piece_percent": 27, "daylight_through_a_10_nm_film_percent": 23, "width_of_hyperbolic_range_eV": 0.0, "absorption_of_a_small_sphere_in_water_um2_per_um3": {"400 to 700 nm": 14, "700 to 1350 nm": 3.0}, "mean_interband_ε2_from_800_to_2500_nm": 57}, "structure": {"cell": {"a": 5.097, "b": 4.085, "c": 7.369, "beta": 90.85}, "sites": [["Ag", "1a", 0, 0, 0], ["Pd", "1f", 0, 0.5, 0.5], ["Te", "2m", 0.2733, 0, 0.675], ["Te", "2n", 0.2882, 0.5, 0.2058]], "relaxed_in": "r²SCAN+rVV10", "starting_structure": "a calculated one from the Open Quantum Materials Database"}, "ground_state": {"method": "r²SCAN+rVV10", "program": "dft", "energy_above_hull_meV_per_atom": 27, "magnetic_order": "none"}, "notes_on_the_results": {"notes": ["The free electrons' plasma energy is 5.51 eV (6.4 at 18° from a, 6.1 along b and 3.6 at 17° from c). The plasmon is given for light polarised in the direction in which the crystal conducts best. That polarisation's ε₁ first rises through zero at 7.16 eV, but with an ε₂ of 3.4 that is too damped to count as a plasmon. With such a loss a zero counts only if its width is under a fifth of its energy, and this one's width is 3.83 eV. The lowest zero that is sharp, or has little loss, is the plasmon at 16.57 eV.", "Up to 8 eV, the mean ε₂ of the transitions between bands has local peaks of 86 at 0.6 eV and 4.8 at 6.6 eV. For light polarised in the direction in which the crystal conducts best, the ε₂ of the transitions between bands is already over 1 at 0.3 eV, the lowest energy that is looked at, so no onset is given. A clear window, in which it stays under 1 just above the plasmon, is looked for only where the plasmon lies under 5 eV.", "At 633 nm, by axis, ε is −27 + 19i at 29° from a, −25 + 19i along b and −4.6 + 23i at 28° from c. Depending on the polarisation, the reflectance runs from 60 to 81%, a contrast of 21 points.", "Between 0.5 and 5 eV, a small sphere of it in water absorbs with its most prominent peak at 4.03 eV, where its cross-section for each volume is 106 μm² per μm³ and ε is −3.1 + 2.5i for the polarisation that absorbs most. The sphere's plasmon needs ε₁ near −3.5 and a small ε₂.", "From 3.95 eV to 6.92 eV, ε₁ is negative for one polarisation and positive for another, and that is the widest of several such stretches. But to count as hyperbolic it has to be larger in size than ε₂ in both, and no such range is 0.05 eV wide. Within that stretch it comes nearest at 4.96 eV, where ε is −2.0 + 3.3i nearly perpendicular to the bc plane and 2.5 + 5.5i at 4° from c."]}, "run_times": {"this_property": ["r²SCAN+rVV10 single point with independent-particle optics (6 atoms, 384 k-points, 192-point k-mesh for the optics, 100 bands, k·p interpolation between the k-points): 81 s on 4 vCPUs (AMD EPYC)."]}}